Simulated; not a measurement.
{"series": "Ions by the loss of CO from Ir(CO)X, in the gas", "what_changes": "the ligand X", "about": "These values are gathered from the members' own records, and the series may have further members that aren't given here. A pair of members is compared in the methods that have both. The methods disagree on it if two put it in opposite orders, each by more than any stated margin, and it's otherwise too close to tell if one is within that margin. Signs are counted likewise. A percentage is null where the mean size is within the margin. Agreement between methods doesn't show that they're right.", "quantities": [{"quantity": "the threshold at 0 K of dissociative ionisation, in eV", "methods_and_checks": ["A threshold is the least energy that an electron has to bring for the parts at rest, with no barrier or resonance calculated, and a negative one means that the step gives out energy. Single points in PySCF, in a triple-zeta basis with diffuse functions (quadruple zeta for CCSD(T)), on ωB97X-D3(BJ) structures, with a shared spin–orbit shift and, unless the value is vertical, zero-point energy. A member may never have been made. Each ion has the lowest form that any start reached. Other isomers weren't searched for, and may lie lower. The check that follows covers only the members that are marked as within it. On 16 measured thresholds of dissociative ionisation (of halomethanes, three hydrides and three carbonyls), ωB97M-V is off by a mean of 0.25 eV (2.1%), which passes the limit of 3% that was set beforehand, as do its trends."], "members": [{"member": "e⁻ + IrCp(CO) → IrCp⁺ + CO + 2 e⁻ (X = Cp)", "note": "The singlet of IrCp(CO) lies too close to its triplet to be sure of its spin.", "ωB97M-V": 9.15, "PBE0-D3(BJ)": 9.56, "r²SCAN-D4": 9.91, "B2GP-PLYP-D3(BJ)": 9.44, "CCSD(T)": 9.29}, {"member": "e⁻ + Ir(MeCp)(CO) → Ir(MeCp)⁺ + CO + 2 e⁻ (X = MeCp, methylcyclopentadienyl)", "note": "The singlet of Ir(MeCp)(CO) lies too close to its triplet to be sure of its spin.", "ωB97M-V": 9.0, "PBE0-D3(BJ)": 9.39, "r²SCAN-D4": 9.73, "B2GP-PLYP-D3(BJ)": 9.28}, {"member": "e⁻ + Ir(EtCp)(CO) → Ir(EtCp)⁺ + CO + 2 e⁻ (X = EtCp, ethylcyclopentadienyl)", "note": "The singlet of Ir(EtCp)(CO) lies too close to its triplet to be sure of its spin.", "ωB97M-V": 8.97, "PBE0-D3(BJ)": 9.37, "r²SCAN-D4": 9.69, "B2GP-PLYP-D3(BJ)": 9.25}, {"member": "e⁻ + Ir(C5Me5)(CO) → Ir(C5Me5)⁺ + CO + 2 e⁻ (X = C5Me5, pentamethylcyclopentadienyl)", "note": "The singlet of Ir(C5Me5)(CO) lies too close to its triplet to be sure of its spin.", "ωB97M-V": 8.44, "PBE0-D3(BJ)": 8.76, "r²SCAN-D4": 8.97, "B2GP-PLYP-D3(BJ)": 8.66}, {"member": "e⁻ + Ir(allyl)(CO) → Ir(allyl)⁺ + CO + 2 e⁻ (X = allyl, allyl)", "ωB97M-V": 9.3, "PBE0-D3(BJ)": 9.71, "r²SCAN-D4": 9.94, "B2GP-PLYP-D3(BJ)": 9.81, "CCSD(T)": 9.57}, {"member": "e⁻ + IrH(CO) → IrH⁺ + CO + 2 e⁻ (X = H)", "note": "CCSD(T) is unsure, since its triples move it by 0.66 eV for this value. The spin–orbit shift, which is only rough for a transition metal's ions, is 0.36 eV for this value.", "ωB97M-V": 10.9, "PBE0-D3(BJ)": 11.36, "r²SCAN-D4": 11.64, "B2GP-PLYP-D3(BJ)": 11.5, "CCSD(T)": 11.19}, {"member": "e⁻ + IrMe(CO) → IrMe⁺ + CO + 2 e⁻ (X = Me)", "note": "ωB97M-V is 0.39 eV from CCSD(T) for this value, so the main value is unsure. CCSD(T) is unsure, since its triples move it by 0.65 eV for this value. Its own record has more doubts.", "ωB97M-V": 10.18, "PBE0-D3(BJ)": 10.64, "r²SCAN-D4": 10.91, "B2GP-PLYP-D3(BJ)": 10.84, "CCSD(T)": 10.56}, {"member": "e⁻ + Ir(SiH3)(CO) → Ir(SiH3)⁺ (rearranged) + CO + 2 e⁻ (X = SiH3, silyl)", "note": "Ir(SiH3)⁺ has 1 stretched or broken Si–H bond (2.39 Å) and 1 new Ir–H contact at a bonding distance (1.55 Å). So this value isn't comparable with an intact ion's. ωB97M-V is 0.35 eV from CCSD(T) for this value, so the main value is unsure.", "ωB97M-V": 9.25, "PBE0-D3(BJ)": 9.76, "r²SCAN-D4": 9.95, "B2GP-PLYP-D3(BJ)": 9.83, "CCSD(T)": 9.6}, {"member": "e⁻ + IrF(CO) → IrF⁺ + CO + 2 e⁻ (X = F)", "ωB97M-V": 11.89, "PBE0-D3(BJ)": 12.4, "r²SCAN-D4": 12.65, "B2GP-PLYP-D3(BJ)": 12.39, "CCSD(T)": 12.14}, {"member": "e⁻ + IrCl(CO) → IrCl⁺ + CO + 2 e⁻ (X = Cl)", "ωB97M-V": 11.4, "PBE0-D3(BJ)": 11.8, "r²SCAN-D4": 12.0, "B2GP-PLYP-D3(BJ)": 11.82, "CCSD(T)": 11.57}, {"member": "e⁻ + IrBr(CO) → IrBr⁺ + CO + 2 e⁻ (X = Br)", "ωB97M-V": 11.23, "PBE0-D3(BJ)": 11.58, "r²SCAN-D4": 11.68, "B2GP-PLYP-D3(BJ)": 11.51, "CCSD(T)": 11.29}, {"member": "e⁻ + IrI(CO) → IrI⁺ + CO + 2 e⁻ (X = I)", "note": "The methods disagree on the spin of IrI(CO): the singlet is lower in B2GP-PLYP-D3(BJ), by up to 0.19 eV. The relaxed IrI(CO) is taken as the triplet in every method.", "ωB97M-V": 10.89, "PBE0-D3(BJ)": 11.17, "r²SCAN-D4": 11.29, "B2GP-PLYP-D3(BJ)": 11.04, "CCSD(T)": 10.81}, {"member": "e⁻ + Ir(acac)(CO) → Ir(acac)⁺ + CO + 2 e⁻ (X = acac, acetylacetonato)", "note": "ωB97M-V lies 0.39 eV outside the other functionals' range for this value, so the main value is unsure. In smaller compounds of transition metals where it did so, CCSD(T) usually lay towards the others.", "ωB97M-V": 9.64, "PBE0-D3(BJ)": 10.04, "r²SCAN-D4": 10.29, "B2GP-PLYP-D3(BJ)": 10.2}, {"member": "e⁻ + Ir(hfac)(CO) → Ir(hfac)⁺ + CO + 2 e⁻ (X = hfac, hexafluoroacetylacetonato)", "note": "ωB97M-V lies 0.40 eV outside the other functionals' range for this value, so the main value is unsure. In smaller compounds of transition metals where it did so, CCSD(T) usually lay towards the others.", "ωB97M-V": 10.61, "PBE0-D3(BJ)": 11.0, "r²SCAN-D4": 11.25, "B2GP-PLYP-D3(BJ)": 11.18}, {"member": "e⁻ + Ir(thd)(CO) → Ir(thd)⁺ + CO + 2 e⁻ (X = thd, 2,2,6,6-tetramethyl-3,5-heptanedionato)", "note": "ωB97M-V lies 0.37 eV outside the other functionals' range for this value, so the main value is unsure. In smaller compounds of transition metals where it did so, CCSD(T) usually lay towards the others.", "ωB97M-V": 9.49, "PBE0-D3(BJ)": 9.86, "r²SCAN-D4": 10.11, "B2GP-PLYP-D3(BJ)": 10.03}, {"member": "e⁻ + Ir(Me-amd)(CO) → Ir(Me-amd)⁺ + CO + 2 e⁻ (X = Me-amd, N,N'-dimethylacetamidinato)", "note": "ωB97M-V lies 0.34 eV outside the other functionals' range for this value, so the main value is unsure. In smaller compounds of transition metals where it did so, CCSD(T) usually lay towards the others.", "ωB97M-V": 9.01, "PBE0-D3(BJ)": 9.34, "r²SCAN-D4": 9.5, "B2GP-PLYP-D3(BJ)": 9.47}, {"member": "e⁻ + Ir(iPr-amd)(CO) → Ir(iPr-amd)⁺ + CO + 2 e⁻ (X = iPr-amd, N,N'-diisopropylacetamidinato)", "note": "ωB97M-V lies 0.30 eV outside the other functionals' range for this value, so the main value is unsure. In smaller compounds of transition metals where it did so, CCSD(T) usually lay towards the others.", "ωB97M-V": 8.82, "PBE0-D3(BJ)": 9.12, "r²SCAN-D4": 9.26, "B2GP-PLYP-D3(BJ)": 9.25}], "agreement": {"margin": 0.05, "all methods": {"on_each_member's_sign": {"agree": 17, "disagree": 0}, "on_each_pair's_order": {"agree": 124, "disagree": 3, "too_close_to_tell": 9}}, "PBE0-D3(BJ) against ωB97M-V": {"on_each_member's_sign": {"agree": 17, "disagree": 0}, "on_each_pair's_order": {"agree": 131, "disagree": 0, "too_close_to_tell": 5}, "mean_difference": 0.394, "mean_absolute_difference_as_percent_of_the_mean_size": 4.0, "mean_absolute_difference_in_changes_between_members_as_percent_of_their_mean_size": 6.3}, "r²SCAN-D4 against ωB97M-V": {"on_each_member's_sign": {"agree": 17, "disagree": 0}, "on_each_pair's_order": {"agree": 127, "disagree": 0, "too_close_to_tell": 9}, "mean_difference": 0.624, "mean_absolute_difference_as_percent_of_the_mean_size": 6.3, "mean_absolute_difference_in_changes_between_members_as_percent_of_their_mean_size": 11.3}, "B2GP-PLYP-D3(BJ) against ωB97M-V": {"on_each_member's_sign": {"agree": 17, "disagree": 0}, "on_each_pair's_order": {"agree": 126, "disagree": 1, "too_close_to_tell": 9}, "mean_difference": 0.431, "mean_absolute_difference_as_percent_of_the_mean_size": 4.4, "mean_absolute_difference_in_changes_between_members_as_percent_of_their_mean_size": 14.6}, "CCSD(T) against ωB97M-V": {"on_each_member's_sign": {"agree": 9, "disagree": 0}, "on_each_pair's_order": {"agree": 34, "disagree": 0, "too_close_to_tell": 2}, "mean_difference": 0.203, "mean_absolute_difference_as_percent_of_the_mean_size": 2.1, "mean_absolute_difference_in_changes_between_members_as_percent_of_their_mean_size": 14.1}}}, {"quantity": "the threshold at 0 K of dissociative attachment, with the electron on what remains, in eV", "methods_and_checks": ["A threshold is the least energy that an electron has to bring for the parts at rest, with no barrier or resonance calculated, and a negative one means that the step gives out energy. Single points in PySCF, in a triple-zeta basis with diffuse functions (quadruple zeta for CCSD(T)), on ωB97X-D3(BJ) structures, with a shared spin–orbit shift and, unless the value is vertical, zero-point energy. A member may never have been made. Each ion has the lowest form that any start reached. Other isomers weren't searched for, and may lie lower. Thresholds of attachment aren't checked against measurements."], "members": [{"member": "e⁻ + IrCp(CO) → IrCp⁻ + CO (X = Cp)", "note": "The singlet of IrCp(CO) lies too close to its triplet to be sure of its spin.", "ωB97M-V": 1.67, "PBE0-D3(BJ)": 2.01, "r²SCAN-D4": 2.11, "B2GP-PLYP-D3(BJ)": 1.95, "CCSD(T)": 1.6}, {"member": "e⁻ + Ir(MeCp)(CO) → Ir(MeCp)⁻ + CO (X = MeCp, methylcyclopentadienyl)", "note": "The singlet of Ir(MeCp)(CO) lies too close to its triplet to be sure of its spin.", "ωB97M-V": 1.75, "PBE0-D3(BJ)": 2.1, "r²SCAN-D4": 2.18, "B2GP-PLYP-D3(BJ)": 2.04}, {"member": "e⁻ + Ir(EtCp)(CO) → Ir(EtCp)⁻ + CO (X = EtCp, ethylcyclopentadienyl)", "note": "The singlet of Ir(EtCp)(CO) lies too close to its triplet to be sure of its spin.", "ωB97M-V": 1.72, "PBE0-D3(BJ)": 2.07, "r²SCAN-D4": 2.15, "B2GP-PLYP-D3(BJ)": 2.02}, {"member": "e⁻ + Ir(C5Me5)(CO) → Ir(C5Me5)⁻ + CO (X = C5Me5, pentamethylcyclopentadienyl)", "note": "ωB97M-V lies 0.34 eV outside the other functionals' range for this value, so the main value is unsure. In smaller compounds of transition metals where it did so, CCSD(T) usually lay towards the others. The singlet of Ir(C5Me5)(CO) lies too close to its triplet to be sure of its spin.", "ωB97M-V": 1.89, "PBE0-D3(BJ)": 2.26, "r²SCAN-D4": 2.34, "B2GP-PLYP-D3(BJ)": 2.23}, {"member": "e⁻ + Ir(allyl)(CO) → Ir(allyl)⁻ + CO (X = allyl, allyl)", "ωB97M-V": 1.8, "PBE0-D3(BJ)": 2.02, "r²SCAN-D4": 2.09, "B2GP-PLYP-D3(BJ)": 1.98, "CCSD(T)": 1.65}, {"member": "e⁻ + IrH(CO) → IrH⁻ + CO (X = H)", "note": "In the reference determinant of B2GP-PLYP-D3(BJ), IrH⁻ is a mixture of spins (⟨S²⟩ is 1.06, against 0.75 for a pure doublet), which makes B2GP-PLYP-D3(BJ) less sure.", "ωB97M-V": 0.95, "PBE0-D3(BJ)": 1.36, "r²SCAN-D4": 1.51, "B2GP-PLYP-D3(BJ)": 1.5, "CCSD(T)": 1.03}, {"member": "e⁻ + IrMe(CO) → IrMe⁻ + CO (X = Me)", "note": "In the reference determinant of B2GP-PLYP-D3(BJ), IrMe⁻ is a mixture of spins (⟨S²⟩ is 0.98, against 0.75 for a pure doublet), which makes B2GP-PLYP-D3(BJ) less sure.", "ωB97M-V": 0.91, "PBE0-D3(BJ)": 1.36, "r²SCAN-D4": 1.52, "B2GP-PLYP-D3(BJ)": 1.46, "CCSD(T)": 1.02}, {"member": "e⁻ + Ir(SiH3)(CO) → Ir(SiH3)⁻ + CO (X = SiH3, silyl)", "ωB97M-V": 0.39, "PBE0-D3(BJ)": 0.81, "r²SCAN-D4": 0.94, "B2GP-PLYP-D3(BJ)": 0.87, "CCSD(T)": 0.47}, {"member": "e⁻ + IrF(CO) → IrF⁻ + CO (X = F)", "ωB97M-V": 0.94, "PBE0-D3(BJ)": 1.34, "r²SCAN-D4": 1.37, "B2GP-PLYP-D3(BJ)": 1.21, "CCSD(T)": 0.86}, {"member": "e⁻ + IrCl(CO) → IrCl⁻ + CO (X = Cl)", "note": "The doublet of IrCl⁻ lies too close to its quartet to be sure of its spin.", "ωB97M-V": 0.62, "PBE0-D3(BJ)": 0.99, "r²SCAN-D4": 1.0, "B2GP-PLYP-D3(BJ)": 0.86, "CCSD(T)": 0.55}, {"member": "e⁻ + IrBr(CO) → IrBr⁻ + CO (X = Br)", "note": "The doublet of IrBr⁻ lies too close to its quartet to be sure of its spin.", "ωB97M-V": 0.5, "PBE0-D3(BJ)": 0.86, "r²SCAN-D4": 0.87, "B2GP-PLYP-D3(BJ)": 0.73, "CCSD(T)": 0.42}, {"member": "e⁻ + IrI(CO) → IrI⁻ + CO (X = I)", "note": "The methods disagree on the spin of IrI(CO): the singlet is lower in B2GP-PLYP-D3(BJ), by up to 0.19 eV. The relaxed IrI(CO) is taken as the triplet in every method. The doublet of IrI⁻ lies too close to its quartet to be sure of its spin.", "ωB97M-V": 0.38, "PBE0-D3(BJ)": 0.73, "r²SCAN-D4": 0.79, "B2GP-PLYP-D3(BJ)": 0.6, "CCSD(T)": 0.3}, {"member": "e⁻ + Ir(acac)(CO) → Ir(acac)⁻ + CO (X = acac, acetylacetonato)", "note": "ωB97M-V lies 0.41 eV outside the other functionals' range for this value, so the main value is unsure. In smaller compounds of transition metals where it did so, CCSD(T) usually lay towards the others. The doublet of Ir(acac)⁻ lies too close to its quartet to be sure of its spin.", "ωB97M-V": 2.18, "PBE0-D3(BJ)": 2.59, "r²SCAN-D4": 2.7, "B2GP-PLYP-D3(BJ)": 2.62}, {"member": "e⁻ + Ir(hfac)(CO) → Ir(hfac)⁻ + CO (X = hfac, hexafluoroacetylacetonato)", "note": "In ωB97M-V, Ir(hfac)⁻ is a mixture of spins (⟨S²⟩ is 1.35, against 0.75 for a pure doublet), and no energy is corrected for that.", "ωB97M-V": 1.05, "PBE0-D3(BJ)": 1.34, "r²SCAN-D4": 1.42, "B2GP-PLYP-D3(BJ)": 1.63}, {"member": "e⁻ + Ir(thd)(CO) → Ir(thd)⁻ + CO (X = thd, 2,2,6,6-tetramethyl-3,5-heptanedionato)", "note": "The methods disagree on the spin of Ir(thd)⁻: the quartet is lower in ωB97M-V, by up to 0.06 eV. The relaxed Ir(thd)⁻ is taken as the doublet in every method. ωB97M-V lies 0.34 eV outside the other functionals' range for this value, so the main value is unsure. In smaller compounds of transition metals where it did so, CCSD(T) usually lay towards the others. Its own record has more doubts.", "ωB97M-V": 2.29, "PBE0-D3(BJ)": 2.64, "r²SCAN-D4": 2.66, "B2GP-PLYP-D3(BJ)": 2.68}, {"member": "e⁻ + Ir(Me-amd)(CO) → Ir(Me-amd)⁻ (rearranged) + CO (X = Me-amd, N,N'-dimethylacetamidinato)", "note": "Ir(Me-amd)⁻ has 1 stretched or broken Ir–N bond (3.11 Å). So this value isn't comparable with an intact ion's. ωB97M-V lies 0.46 eV outside the other functionals' range for this value, so the main value is unsure. In smaller compounds of transition metals where it did so, CCSD(T) usually lay towards the others. The spin–orbit shift, which is only rough for a transition metal's ions, is 0.36 eV for this value. Its own record has more doubts.", "ωB97M-V": 2.17, "PBE0-D3(BJ)": 2.62, "r²SCAN-D4": 2.7, "B2GP-PLYP-D3(BJ)": 2.77}, {"member": "e⁻ + Ir(iPr-amd)(CO) → Ir(iPr-amd)⁻ (rearranged) + CO (X = iPr-amd, N,N'-diisopropylacetamidinato)", "note": "Ir(iPr-amd)⁻ has 1 stretched or broken Ir–N bond (2.98 Å). So this value isn't comparable with an intact ion's. The methods disagree on the spin of Ir(iPr-amd)⁻: the quartet is lower in B2GP-PLYP-D3(BJ), by up to 0.05 eV. The relaxed Ir(iPr-amd)⁻ is taken as the doublet in every method. ωB97M-V lies 0.44 eV outside the other functionals' range for this value, so the main value is unsure. In smaller compounds of transition metals where it did so, CCSD(T) usually lay towards the others. Its own record has more doubts.", "ωB97M-V": 2.23, "PBE0-D3(BJ)": 2.67, "r²SCAN-D4": 2.75, "B2GP-PLYP-D3(BJ)": 2.85}], "agreement": {"margin": 0.05, "all methods": {"on_each_member's_sign": {"agree": 17, "disagree": 0}, "on_each_pair's_order": {"agree": 116, "disagree": 6, "too_close_to_tell": 14}}, "PBE0-D3(BJ) against ωB97M-V": {"on_each_member's_sign": {"agree": 17, "disagree": 0}, "on_each_pair's_order": {"agree": 117, "disagree": 0, "too_close_to_tell": 19}, "mean_difference": 0.372, "mean_absolute_difference_as_percent_of_the_mean_size": 27.0, "mean_absolute_difference_in_changes_between_members_as_percent_of_their_mean_size": 8.1}, "r²SCAN-D4 against ωB97M-V": {"on_each_member's_sign": {"agree": 17, "disagree": 0}, "on_each_pair's_order": {"agree": 117, "disagree": 5, "too_close_to_tell": 14}, "mean_difference": 0.451, "mean_absolute_difference_as_percent_of_the_mean_size": 32.7, "mean_absolute_difference_in_changes_between_members_as_percent_of_their_mean_size": 12.3}, "B2GP-PLYP-D3(BJ) against ωB97M-V": {"on_each_member's_sign": {"agree": 17, "disagree": 0}, "on_each_pair's_order": {"agree": 121, "disagree": 3, "too_close_to_tell": 12}, "mean_difference": 0.386, "mean_absolute_difference_as_percent_of_the_mean_size": 28.0, "mean_absolute_difference_in_changes_between_members_as_percent_of_their_mean_size": 21.8}, "CCSD(T) against ωB97M-V": {"on_each_member's_sign": {"agree": 9, "disagree": 0}, "on_each_pair's_order": {"agree": 30, "disagree": 0, "too_close_to_tell": 6}, "mean_difference": -0.0289, "mean_absolute_difference_as_percent_of_the_mean_size": 9.8, "mean_absolute_difference_in_changes_between_members_as_percent_of_their_mean_size": 17.2}}}]}